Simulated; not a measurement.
{"formula": "K2Ca2USe6", "space_group": "C2/m", "property": "relaxed structure and formation energy", "method": {"name": "r²SCAN+rVV10", "program": "dft", "known_error": "On compounds of Pa to Cm in our tests, with or without rVV10, it missed over 50 measured formation enthalpies by 0.07 to 0.08 eV per atom and 147 volumes by 2.2% on average. Its competing phases and elements may have used any of our builds. Put on one zero, their energies agreed within 0.13 meV per atom in nine of ten, but about one magnetic run in fifty ended in another state."}, "notes": ["A learned potential took the relaxation's first steps, and DFT finished it. No distortion of lower symmetry was looked for, except any that an order of spins or orbitals brings, so the crystal may be unstable against one.", "The values with spin–orbit coupling rest on a further run, with no atom moved. All the others leave it out. With Pa to Cm we haven't tested the coupling's effect on the formation energy against measurement, and it can differ much between functionals and between programs.", "The hull is built from a list of measured and predicted phases of these elements, in the same method. Most of those were relaxed by a learned potential and then loosely by DFT, which in a few left the potential's cell as it was.", "In our tests the cohesive energies of Th to Cm missed by up to 1 eV per atom.", "A label such as Se1 counts that element's sites, in the structure's order.", "The formation energy is relative to bcc K, fcc Ca, α-U and trigonal Se.", "Our list of phases has no other structure of this formula, so none was compared.", "Uranium has no stable isotope, so this crystal is radioactive.", "With spin–orbit coupling a gap in r²SCAN+rVV10 is usually too narrow, so it needn't be nearer the real one than the gap without."], "caution": "Some of these results are doubtful; see the notes after them.", "structure": {"cell": {"a": 7.243, "b": 12.372, "c": 8.01, "beta": 108.28}, "sites": [["K", "4g", 0, 0.1745, 0], ["Ca", "4h", 0, 0.3338, 0.5], ["U", "2c", 0, 0, 0.5], ["Se", "4i", 0.2351, 0, 0.2969], ["Se", "8j", 0.2257, 0.1536, 0.7049]], "relaxed_in": "r²SCAN+rVV10", "before_relaxation": {"source": "a calculated one from the Alexandria database", "space_group": "C2/m", "cell": {"a": 7.34, "b": 12.49, "c": 8.178, "beta": 108}, "sites": [["K", "4g", 0, 0.173, 0], ["Ca", "4h", 0, 0.3339, 0.5], ["U", "2c", 0, 0, 0.5], ["Se", "4i", 0.2354, 0, 0.3007], ["Se", "8j", 0.223, 0.1535, 0.7011]]}}, "values": {"formation_energy_eV_per_atom": -1.672, "energy_above_hull_meV_per_atom": 75, "cohesive_energy_eV_per_atom": 4.26, "band_gap_eV": 0.98, "gap_is_direct": true, "least_direct_gap_eV": 0.98, "density_g_per_cm3": 4.24, "volume_Å3_per_atom": 30.98, "magnetic_order": "none", "formation_energy_with_spin_orbit_eV_per_atom": -1.692, "band_gap_with_spin_orbit_eV": 0.83, "least_direct_gap_with_spin_orbit_eV": 0.86, "dimensions_of_bonding": 3, "is_polar": false, "nearest_neighbours_Å": {"U–Se": 2.7, "Ca–Se": 2.93, "K–Se": 3.27}, "neighbours": {"K": "6 Se (2 at 3.27, 2 at 3.28 and 2 at 3.33 Å) [KSe₆ octahedron, angles 72 to 104°]", "Ca": "6 Se (2 at 2.93, 2 at 2.94 and 2 at 2.95 Å) [CaSe₆ octahedron, angles 80 to 95°]", "U": "6 Se at 2.70 Å [USe₆ octahedron]", "Se1": "1 U at 2.70 Å, 2 Ca at 2.93 Å and 2 K at 3.27 Å", "Se2": "1 U at 2.70 Å, 2 Ca at 2.94 and 2.95 Å and 2 K at 3.28 and 3.33 Å"}, "lowest_mixture_of_other_formulas": [{"formula": "K3Ca2USe6", "space_group": "C2/m", "share_of_atoms": 0.654, "formation_energy_eV_per_atom": -1.811, "structure_is_from": "Alexandria"}, {"formula": "KU2Se6", "space_group": "Immm", "share_of_atoms": 0.164, "formation_energy_eV_per_atom": -1.362, "structure_is_from": "the Materials Project"}, {"formula": "CaSe", "space_group": "Fm-3m", "share_of_atoms": 0.145, "formation_energy_eV_per_atom": -2.337, "structure_is_from": "the Materials Project"}, {"formula": "Se", "share_of_atoms": 0.036}], "energy_above_that_mixture_meV_per_atom": 75}, "notes_on_the_results": {"notes": ["Through its 6 Se, Ca shares edges with 3 Ca and 3 U. Through its 6 Se, U shares edges with 6 Ca. That count leaves out K.", "No moments survive from a start with parallel spins.", "The band gap is direct, at the zone-boundary point k = (0, 1, 0). The conduction bands are as low at the zone-boundary point k = (0.5, 0.5, −0.5), to within 0.01 eV. Here k is in the reciprocal axes of the conventional cell.", "At its size, the gap in r²SCAN+rVV10 is typically 20 to 40% too narrow, by our tests, and can be under half the real one."]}, "run_times": {"relaxation_and_ground_state": ["The learned potential PET-OMat, first guess at the structure, which DFT may not use (11 atoms): 10 s on 4 vCPUs (AMD EPYC).", "r²SCAN+rVV10 single point, 2 runs (11 atoms): 16 s (32 k-points) and 27 s (30 k-points, spin-polarised) on 4 vCPUs (Intel Xeon).", "r²SCAN+rVV10 single point (11 atoms, 108 k-points): 11 s on 16 vCPUs (Intel Xeon).", "r²SCAN+rVV10 relaxation (11 atoms, 30 k-points, 6 steps): 29 s on 16 vCPUs (AMD EPYC).", "r²SCAN+rVV10 single point with band energies, 2 runs (11 atoms, 84 k-points): 17 s (bands at 42 k-points) and 26 s (bands at 137 k-points) on 16 vCPUs (Intel Xeon).", "r²SCAN+rVV10+SOC single point with band energies, 2 runs (11 atoms, 32 k-points): 18 s (bands at 10 k-points) and 25 s (with a search for the band edges over many further k-points) on 16 vCPUs (Intel Xeon).", "Together these used 37 vCPU-minutes."]}}